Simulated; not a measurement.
{"series": "on α-cristobalite SiO₂(101) with 4.9 single silanols per nm²: first M(C₅H₅)₂ binds at O–H and loses Cp as CpH; and in this step NH₃ replaces the grafted group's Cp with NH₂, releasing CpH", "what_changes": "the central atom M", "about": "These values are gathered from the members' own records, and the series may have further members that aren't given here. A pair of members is compared in the methods that have both. The methods disagree on it if two put it in opposite orders, each by more than any stated margin, and it's otherwise too close to tell if one is within that margin. Signs are counted likewise. A percentage is null where the mean size is within the margin. Agreement between methods doesn't show that they're right.", "quantities": [{"quantity": "the barrier from the lowest earlier minimum on the surface to the saddle, in eV", "methods_and_checks": ["Plane-wave PAW DFT on slabs in the DFT code, with no zero-point terms. A learned potential proposed the structures, r²SCAN+rVV10 converged them, and any other method is a single point on those. This sort of step missed our check against measurements. Against 4 measured apparent activation energies, of silanes with silica's OH and of water with Al–CH₃, with zero-point terms added, r²SCAN+rVV10 was off by 0.27 eV on average (31% of their mean size), and too low in 2. On the same structures the error was 0.26 eV (30%) in HSE06-D3(BJ), 0.28 eV (33%) in rev-vdW-DF2, 0.48 eV (56%) in RPBE. Of 5 differences over 0.3 eV between those cases, r²SCAN+rVV10 had the right sign in 3, and was off by 0.45 eV (55%) on average. One reference was measured in supercritical CO₂, and one is our slope through two measured rates. No barrier of a metal precursor, or on a nitride, was checked. As a rough test of energies, one molecule's ligand exchanges in r²SCAN+rVV10 released this share of a whole cycle's measured heat, which includes the film's condensation: 72% for Al₂O₃. RPBE has no dispersion term, so can put a state that dispersion binds, as it does a large adsorbed molecule, far too high. The methods' agreement is therefore also counted without it."], "members": [{"member": "Co", "note": "Its own record lists a doubt. ", "r²SCAN+rVV10": 1.67, "HSE06-D3(BJ)": 1.93, "rev-vdW-DF2": 1.7, "RPBE": 1.85, "ωB97M-V": 2.04}, {"member": "Fe", "note": "Its own record lists a doubt.", "r²SCAN+rVV10": 1.52, "HSE06-D3(BJ)": 1.56, "rev-vdW-DF2": 1.45, "RPBE": 1.36, "ωB97M-V": 1.76}, {"member": "Mg", "note": "Its own record lists a doubt.", "r²SCAN+rVV10": 1.42, "HSE06-D3(BJ)": 1.45, "rev-vdW-DF2": 1.28, "RPBE": 1.21, "ωB97M-V": 1.66}, {"member": "Mn", "r²SCAN+rVV10": 1.31, "HSE06-D3(BJ)": 1.38, "rev-vdW-DF2": 1.22, "RPBE": 1.09, "ωB97M-V": 1.59}, {"member": "Ni", "note": "Its own record lists a doubt.", "r²SCAN+rVV10": 2.07, "HSE06-D3(BJ)": 2.12, "rev-vdW-DF2": 2.15, "RPBE": 2.24, "ωB97M-V": 2.27}], "agreement": {"margin": 0.03, "all methods but RPBE": {"on_each_member's_sign": {"agree": 5, "disagree": 0}, "on_each_pair's_order": {"agree": 10, "disagree": 0}}, "all methods": {"on_each_member's_sign": {"agree": 5, "disagree": 0}, "on_each_pair's_order": {"agree": 10, "disagree": 0}}, "HSE06-D3(BJ) against r²SCAN+rVV10": {"on_each_member's_sign": {"agree": 5, "disagree": 0}, "on_each_pair's_order": {"agree": 10, "disagree": 0}, "mean_difference": 0.09, "mean_absolute_difference_as_percent_of_the_mean_size": 5.6, "mean_absolute_difference_in_changes_between_members_as_percent_of_their_mean_size": 27.7}, "rev-vdW-DF2 against r²SCAN+rVV10": {"on_each_member's_sign": {"agree": 5, "disagree": 0}, "on_each_pair's_order": {"agree": 10, "disagree": 0}, "mean_difference": -0.038, "mean_absolute_difference_as_percent_of_the_mean_size": 5.1, "mean_absolute_difference_in_changes_between_members_as_percent_of_their_mean_size": 31.6}, "ωB97M-V against r²SCAN+rVV10": {"on_each_member's_sign": {"agree": 5, "disagree": 0}, "on_each_pair's_order": {"agree": 10, "disagree": 0}, "mean_difference": 0.266, "mean_absolute_difference_as_percent_of_the_mean_size": 16.6, "mean_absolute_difference_in_changes_between_members_as_percent_of_their_mean_size": 21.5}, "RPBE against r²SCAN+rVV10": {"on_each_member's_sign": {"agree": 5, "disagree": 0}, "on_each_pair's_order": {"agree": 10, "disagree": 0}, "mean_difference": -0.048, "mean_absolute_difference_as_percent_of_the_mean_size": 11.8, "mean_absolute_difference_in_changes_between_members_as_percent_of_their_mean_size": 66.7}}}, {"quantity": "the largest rise on the whole way from the reactants to the products, any desorption included, in eV", "methods_and_checks": ["Plane-wave PAW DFT on slabs in the DFT code, with no zero-point terms. A learned potential proposed the structures, r²SCAN+rVV10 converged them, and any other method is a single point on those. This sort of step missed our check against measurements. Against 4 measured apparent activation energies, of silanes with silica's OH and of water with Al–CH₃, with zero-point terms added, r²SCAN+rVV10 was off by 0.27 eV on average (31% of their mean size), and too low in 2. On the same structures the error was 0.26 eV (30%) in HSE06-D3(BJ), 0.28 eV (33%) in rev-vdW-DF2, 0.48 eV (56%) in RPBE. Of 5 differences over 0.3 eV between those cases, r²SCAN+rVV10 had the right sign in 3, and was off by 0.45 eV (55%) on average. One reference was measured in supercritical CO₂, and one is our slope through two measured rates. No barrier of a metal precursor, or on a nitride, was checked. As a rough test of energies, one molecule's ligand exchanges in r²SCAN+rVV10 released this share of a whole cycle's measured heat, which includes the film's condensation: 72% for Al₂O₃. RPBE has no dispersion term, so can put a state that dispersion binds, as it does a large adsorbed molecule, far too high. The methods' agreement is therefore also counted without it."], "members": [{"member": "Co", "note": "Its own record lists a doubt. ", "r²SCAN+rVV10": 2.56, "HSE06-D3(BJ)": 2.14, "rev-vdW-DF2": 2.89, "RPBE": 1.85, "ωB97M-V": 2.23}, {"member": "Fe", "note": "Its own record lists a doubt.", "r²SCAN+rVV10": 1.69, "HSE06-D3(BJ)": 1.6, "rev-vdW-DF2": 1.5, "RPBE": 1.36, "ωB97M-V": 1.76}, {"member": "Mg", "note": "Its own record lists a doubt.", "r²SCAN+rVV10": 1.42, "HSE06-D3(BJ)": 1.45, "rev-vdW-DF2": 1.28, "RPBE": 1.21, "ωB97M-V": 1.66}, {"member": "Mn", "r²SCAN+rVV10": 1.5, "HSE06-D3(BJ)": 1.49, "rev-vdW-DF2": 1.29, "RPBE": 1.09, "ωB97M-V": 1.62}, {"member": "Ni", "note": "Its own record lists a doubt.", "r²SCAN+rVV10": 2.44, "HSE06-D3(BJ)": 2.31, "rev-vdW-DF2": 2.31, "RPBE": 2.24, "ωB97M-V": 2.37}], "agreement": {"margin": 0.03, "all methods but RPBE": {"on_each_member's_sign": {"agree": 5, "disagree": 0}, "on_each_pair's_order": {"agree": 8, "disagree": 2}}, "all methods": {"on_each_member's_sign": {"agree": 5, "disagree": 0}, "on_each_pair's_order": {"agree": 8, "disagree": 2}}, "HSE06-D3(BJ) against r²SCAN+rVV10": {"on_each_member's_sign": {"agree": 5, "disagree": 0}, "on_each_pair's_order": {"agree": 9, "disagree": 1}, "mean_difference": -0.124, "mean_absolute_difference_as_percent_of_the_mean_size": 7.1, "mean_absolute_difference_in_changes_between_members_as_percent_of_their_mean_size": 31.7}, "rev-vdW-DF2 against r²SCAN+rVV10": {"on_each_member's_sign": {"agree": 5, "disagree": 0}, "on_each_pair's_order": {"agree": 9, "disagree": 0, "too_close_to_tell": 1}, "mean_difference": -0.068, "mean_absolute_difference_as_percent_of_the_mean_size": 10.4, "mean_absolute_difference_in_changes_between_members_as_percent_of_their_mean_size": 35.4}, "ωB97M-V against r²SCAN+rVV10": {"on_each_member's_sign": {"agree": 5, "disagree": 0}, "on_each_pair's_order": {"agree": 8, "disagree": 2}, "mean_difference": 0.006, "mean_absolute_difference_as_percent_of_the_mean_size": 8.6, "mean_absolute_difference_in_changes_between_members_as_percent_of_their_mean_size": 41.3}, "RPBE against r²SCAN+rVV10": {"on_each_member's_sign": {"agree": 5, "disagree": 0}, "on_each_pair's_order": {"agree": 8, "disagree": 2}, "mean_difference": -0.372, "mean_absolute_difference_as_percent_of_the_mean_size": 19.4, "mean_absolute_difference_in_changes_between_members_as_percent_of_their_mean_size": 37.9}}}, {"quantity": "the saddle's energy from the gas, in eV", "methods_and_checks": ["Plane-wave PAW DFT on slabs in the DFT code, with no zero-point terms. A learned potential proposed the structures, r²SCAN+rVV10 converged them, and any other method is a single point on those. This sort of step missed our check against measurements. Against 4 measured apparent activation energies, of silanes with silica's OH and of water with Al–CH₃, with zero-point terms added, r²SCAN+rVV10 was off by 0.27 eV on average (31% of their mean size), and too low in 2. On the same structures the error was 0.26 eV (30%) in HSE06-D3(BJ), 0.28 eV (33%) in rev-vdW-DF2, 0.48 eV (56%) in RPBE. Of 5 differences over 0.3 eV between those cases, r²SCAN+rVV10 had the right sign in 3, and was off by 0.45 eV (55%) on average. One reference was measured in supercritical CO₂, and one is our slope through two measured rates. No barrier of a metal precursor, or on a nitride, was checked. As a rough test of energies, one molecule's ligand exchanges in r²SCAN+rVV10 released this share of a whole cycle's measured heat, which includes the film's condensation: 72% for Al₂O₃. RPBE has no dispersion term, so can put a state that dispersion binds, as it does a large adsorbed molecule, far too high. The methods' agreement is therefore also counted without it."], "members": [{"member": "Co", "note": "Its own record lists a doubt. ", "r²SCAN+rVV10": 0.45, "HSE06-D3(BJ)": 1.1, "rev-vdW-DF2": -0.01, "RPBE": 0.81, "ωB97M-V": 1.17}, {"member": "Fe", "note": "Its own record lists a doubt.", "r²SCAN+rVV10": 0.56, "HSE06-D3(BJ)": 0.6, "rev-vdW-DF2": 0.58, "RPBE": 0.91, "ωB97M-V": 0.78}, {"member": "Mg", "note": "Its own record lists a doubt.", "r²SCAN+rVV10": 0.29, "HSE06-D3(BJ)": 0.37, "rev-vdW-DF2": 0.24, "RPBE": 0.6, "ωB97M-V": 0.57}, {"member": "Mn", "r²SCAN+rVV10": 0.31, "HSE06-D3(BJ)": 0.39, "rev-vdW-DF2": 0.34, "RPBE": 0.71, "ωB97M-V": 0.56}, {"member": "Ni", "note": "Its own record lists a doubt.", "r²SCAN+rVV10": 1.02, "HSE06-D3(BJ)": 1.09, "rev-vdW-DF2": 1.26, "RPBE": 1.81, "ωB97M-V": 1.22}], "agreement": {"margin": 0.03, "all methods but RPBE": {"on_each_member's_sign": {"agree": 4, "disagree": 0, "too_close_to_tell": 1}, "on_each_pair's_order": {"agree": 5, "disagree": 3, "too_close_to_tell": 2}}, "all methods": {"on_each_member's_sign": {"agree": 4, "disagree": 0, "too_close_to_tell": 1}, "on_each_pair's_order": {"agree": 5, "disagree": 3, "too_close_to_tell": 2}}, "HSE06-D3(BJ) against r²SCAN+rVV10": {"on_each_member's_sign": {"agree": 5, "disagree": 0}, "on_each_pair's_order": {"agree": 7, "disagree": 1, "too_close_to_tell": 2}, "mean_difference": 0.184, "mean_absolute_difference_as_percent_of_the_mean_size": 35.0, "mean_absolute_difference_in_changes_between_members_as_percent_of_their_mean_size": 71.9}, "rev-vdW-DF2 against r²SCAN+rVV10": {"on_each_member's_sign": {"agree": 4, "disagree": 0, "too_close_to_tell": 1}, "on_each_pair's_order": {"agree": 7, "disagree": 2, "too_close_to_tell": 1}, "mean_difference": -0.044, "mean_absolute_difference_as_percent_of_the_mean_size": 30.4, "mean_absolute_difference_in_changes_between_members_as_percent_of_their_mean_size": 86.5}, "ωB97M-V against r²SCAN+rVV10": {"on_each_member's_sign": {"agree": 5, "disagree": 0}, "on_each_pair's_order": {"agree": 8, "disagree": 1, "too_close_to_tell": 1}, "mean_difference": 0.334, "mean_absolute_difference_as_percent_of_the_mean_size": 63.5, "mean_absolute_difference_in_changes_between_members_as_percent_of_their_mean_size": 64.3}, "RPBE against r²SCAN+rVV10": {"on_each_member's_sign": {"agree": 5, "disagree": 0}, "on_each_pair's_order": {"agree": 9, "disagree": 0, "too_close_to_tell": 1}, "mean_difference": 0.442, "mean_absolute_difference_as_percent_of_the_mean_size": 84.0, "mean_absolute_difference_in_changes_between_members_as_percent_of_their_mean_size": 59.1}}}, {"quantity": "the adsorption energy, in eV", "methods_and_checks": ["Plane-wave PAW DFT on slabs in the DFT code, with no zero-point terms. A learned potential proposed the structures, r²SCAN+rVV10 converged them, and any other method is a single point on those. This sort of step missed our check against measurements. Against 4 measured apparent activation energies, of silanes with silica's OH and of water with Al–CH₃, with zero-point terms added, r²SCAN+rVV10 was off by 0.27 eV on average (31% of their mean size), and too low in 2. On the same structures the error was 0.26 eV (30%) in HSE06-D3(BJ), 0.28 eV (33%) in rev-vdW-DF2, 0.48 eV (56%) in RPBE. Of 5 differences over 0.3 eV between those cases, r²SCAN+rVV10 had the right sign in 3, and was off by 0.45 eV (55%) on average. One reference was measured in supercritical CO₂, and one is our slope through two measured rates. No barrier of a metal precursor, or on a nitride, was checked. As a rough test of energies, one molecule's ligand exchanges in r²SCAN+rVV10 released this share of a whole cycle's measured heat, which includes the film's condensation: 72% for Al₂O₃. RPBE has no dispersion term, so can put a state that dispersion binds, as it does a large adsorbed molecule, far too high. The methods' agreement is therefore also counted without it."], "members": [{"member": "Co", "note": "Its own record lists a doubt. ", "r²SCAN+rVV10": -1.22, "HSE06-D3(BJ)": -0.83, "rev-vdW-DF2": -1.7, "RPBE": -1.03, "ωB97M-V": -0.87}, {"member": "Fe", "note": "Its own record lists a doubt.", "r²SCAN+rVV10": -0.95, "HSE06-D3(BJ)": -0.97, "rev-vdW-DF2": -0.87, "RPBE": -0.45, "ωB97M-V": -0.98}, {"member": "Mg", "note": "Its own record lists a doubt.", "r²SCAN+rVV10": -1.13, "HSE06-D3(BJ)": -1.08, "rev-vdW-DF2": -1.04, "RPBE": -0.61, "ωB97M-V": -1.09}, {"member": "Mn", "r²SCAN+rVV10": -0.99, "HSE06-D3(BJ)": -0.98, "rev-vdW-DF2": -0.87, "RPBE": -0.38, "ωB97M-V": -1.03}, {"member": "Ni", "note": "Its own record lists a doubt.", "r²SCAN+rVV10": -1.05, "HSE06-D3(BJ)": -1.02, "rev-vdW-DF2": -0.88, "RPBE": -0.43, "ωB97M-V": -1.05}], "agreement": {"margin": 0.03, "all methods but RPBE": {"on_each_member's_sign": {"agree": 5, "disagree": 0}, "on_each_pair's_order": {"agree": 3, "disagree": 4, "too_close_to_tell": 3}}, "all methods": {"on_each_member's_sign": {"agree": 5, "disagree": 0}, "on_each_pair's_order": {"agree": 3, "disagree": 5, "too_close_to_tell": 2}}, "HSE06-D3(BJ) against r²SCAN+rVV10": {"on_each_member's_sign": {"agree": 5, "disagree": 0}, "on_each_pair's_order": {"agree": 5, "disagree": 4, "too_close_to_tell": 1}, "mean_difference": 0.092, "mean_absolute_difference_as_percent_of_the_mean_size": 9.4, "mean_absolute_difference_in_changes_between_members_as_percent_of_their_mean_size": 126.5}, "rev-vdW-DF2 against r²SCAN+rVV10": {"on_each_member's_sign": {"agree": 5, "disagree": 0}, "on_each_pair's_order": {"agree": 7, "disagree": 0, "too_close_to_tell": 3}, "mean_difference": -0.004, "mean_absolute_difference_as_percent_of_the_mean_size": 17.6, "mean_absolute_difference_in_changes_between_members_as_percent_of_their_mean_size": 197.1}, "ωB97M-V against r²SCAN+rVV10": {"on_each_member's_sign": {"agree": 5, "disagree": 0}, "on_each_pair's_order": {"agree": 5, "disagree": 4, "too_close_to_tell": 1}, "mean_difference": 0.064, "mean_absolute_difference_as_percent_of_the_mean_size": 8.6, "mean_absolute_difference_in_changes_between_members_as_percent_of_their_mean_size": 125.0}, "RPBE against r²SCAN+rVV10": {"on_each_member's_sign": {"agree": 5, "disagree": 0}, "on_each_pair's_order": {"agree": 8, "disagree": 1, "too_close_to_tell": 1}, "mean_difference": 0.488, "mean_absolute_difference_as_percent_of_the_mean_size": 45.7, "mean_absolute_difference_in_changes_between_members_as_percent_of_their_mean_size": 142.6}}}, {"quantity": "the reaction energy, in eV", "methods_and_checks": ["Plane-wave PAW DFT on slabs in the DFT code, with no zero-point terms. A learned potential proposed the structures, r²SCAN+rVV10 converged them, and any other method is a single point on those. This sort of step missed our check against measurements. Against 4 measured apparent activation energies, of silanes with silica's OH and of water with Al–CH₃, with zero-point terms added, r²SCAN+rVV10 was off by 0.27 eV on average (31% of their mean size), and too low in 2. On the same structures the error was 0.26 eV (30%) in HSE06-D3(BJ), 0.28 eV (33%) in rev-vdW-DF2, 0.48 eV (56%) in RPBE. Of 5 differences over 0.3 eV between those cases, r²SCAN+rVV10 had the right sign in 3, and was off by 0.45 eV (55%) on average. One reference was measured in supercritical CO₂, and one is our slope through two measured rates. No barrier of a metal precursor, or on a nitride, was checked. As a rough test of energies, one molecule's ligand exchanges in r²SCAN+rVV10 released this share of a whole cycle's measured heat, which includes the film's condensation: 72% for Al₂O₃. RPBE has no dispersion term, so can put a state that dispersion binds, as it does a large adsorbed molecule, far too high. The methods' agreement is therefore also counted without it."], "members": [{"member": "Co", "note": "Its own record lists a doubt. ", "r²SCAN+rVV10": 0.88, "HSE06-D3(BJ)": 0.83, "rev-vdW-DF2": 0.85, "RPBE": 0.69, "ωB97M-V": 0.89}, {"member": "Fe", "note": "Its own record lists a doubt.", "r²SCAN+rVV10": 0.68, "HSE06-D3(BJ)": 0.55, "rev-vdW-DF2": 0.6, "RPBE": 0.41, "ωB97M-V": 0.6}, {"member": "Mg", "note": "Its own record lists a doubt.", "r²SCAN+rVV10": 1.11, "HSE06-D3(BJ)": 1.14, "rev-vdW-DF2": 0.98, "RPBE": 0.85, "ωB97M-V": 1.03}, {"member": "Mn", "r²SCAN+rVV10": 0.51, "HSE06-D3(BJ)": 0.51, "rev-vdW-DF2": 0.42, "RPBE": 0.36, "ωB97M-V": 0.58}, {"member": "Ni", "note": "Its own record lists a doubt.", "r²SCAN+rVV10": 1.16, "HSE06-D3(BJ)": 1.1, "rev-vdW-DF2": 1.22, "RPBE": 1.03, "ωB97M-V": 1.08}], "agreement": {"margin": 0.03, "all methods but RPBE": {"on_each_member's_sign": {"agree": 5, "disagree": 0}, "on_each_pair's_order": {"agree": 8, "disagree": 1, "too_close_to_tell": 1}}, "all methods": {"on_each_member's_sign": {"agree": 5, "disagree": 0}, "on_each_pair's_order": {"agree": 8, "disagree": 1, "too_close_to_tell": 1}}, "HSE06-D3(BJ) against r²SCAN+rVV10": {"on_each_member's_sign": {"agree": 5, "disagree": 0}, "on_each_pair's_order": {"agree": 9, "disagree": 1}, "mean_difference": -0.042, "mean_absolute_difference_as_percent_of_the_mean_size": 6.2, "mean_absolute_difference_in_changes_between_members_as_percent_of_their_mean_size": 22.0}, "rev-vdW-DF2 against r²SCAN+rVV10": {"on_each_member's_sign": {"agree": 5, "disagree": 0}, "on_each_pair's_order": {"agree": 10, "disagree": 0}, "mean_difference": -0.054, "mean_absolute_difference_as_percent_of_the_mean_size": 9.0, "mean_absolute_difference_in_changes_between_members_as_percent_of_their_mean_size": 25.4}, "ωB97M-V against r²SCAN+rVV10": {"on_each_member's_sign": {"agree": 5, "disagree": 0}, "on_each_pair's_order": {"agree": 9, "disagree": 0, "too_close_to_tell": 1}, "mean_difference": -0.032, "mean_absolute_difference_as_percent_of_the_mean_size": 7.4, "mean_absolute_difference_in_changes_between_members_as_percent_of_their_mean_size": 22.5}, "RPBE against r²SCAN+rVV10": {"on_each_member's_sign": {"agree": 5, "disagree": 0}, "on_each_pair's_order": {"agree": 10, "disagree": 0}, "mean_difference": -0.2, "mean_absolute_difference_as_percent_of_the_mean_size": 23.0, "mean_absolute_difference_in_changes_between_members_as_percent_of_their_mean_size": 22.5}}}]}